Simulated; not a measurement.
{"formula": "Co2ZnGa2", "space_group": "P4/mbm", "property": "magnetic moments under pressure", "method": {"name": "r²SCAN, from cells of slightly less and more volume with the shape and atoms relaxed, at 0 K", "program": "dft", "known_error": "In our tests of r²SCAN on three strongly magnetic metals, the net moment's fall with pressure was within 12% of the measured one in two of them, but three times too small in YFe₂, and in 29 crystals whose d ln m/d ln V was 1 or more, another meta-GGA found no magnetic order in half, and typically differed by a factor of two in the rest."}, "notes": ["The remaining notes are on the crystal's structure and ground state.", "r²SCAN puts the magnetic metals Cr, Fe and Co too low in energy beside many of their compounds, so one that has been made can seem unstable, most of all where that element is among its competing phases.", "r²SCAN can give a metal moments that are too large, or that the real one lacks, and can choose the wrong order."], "structure": {"cell": {"a": 6.471, "c": 3.083}, "sites": [["Co", "4g", 0.1484, 0.6484, 0], ["Zn", "2a", 0, 0, 0], ["Ga", "4h", 0.3503, 0.8503, 0.5]], "relaxed_in": "r²SCAN", "starting_structure": "a calculated one from the Alexandria database"}, "values": {"log_moment_slope_with_log_volume": 1.39, "hydrostatic_bulk_modulus_GPa": 143}, "ground_state": {"method": "r²SCAN", "program": "dft", "energy_above_hull_meV_per_atom": 93, "magnetic_order": "ferromagnetic"}, "notes_on_the_results": {"notes": ["With 2% less and more volume (steps of 0.02 in ln V), and the shape and atoms relaxed, in the same magnetic order, the pressure changes by +3.00 and −2.70 GPa, which is a bulk modulus of 143 GPa. Each 1% of volume changes a by 0.25% and c by 0.49%.", "The integral of the spin density's size, which is 0.43 μB per atom, changes by −2.64% when squeezed and by +2.92% when stretched, so d ln m/d ln V is 1.39. The net moment changes by −0.031 and +0.037 μB per formula unit."]}, "run_times": {"this_property": ["r²SCAN relaxation in a fixed cell, 7 runs (10 atoms, 704 k-points, spin-polarised): from 7 s (1 step) to 22 s (3 steps) on 16 vCPUs, summing to 99 s."]}}